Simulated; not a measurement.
{"formula": "SrSO4", "space_group": "Pnma", "property": "point defect", "of": {"defect": "interstitial Li"}, "method": {"name": "HSE06 supercell at one k-point, with the atoms held where r²SCAN left them after a search in PBEsol, and corrected for its size", "program": "VASP 6.6.1, with our DFT code for the band gap and the permittivities, and pydefect 0.10.1 for the correction"}, "notes": ["Charges from +1 to −3 were calculated, in a supercell of 96 atoms whose images lie 10.8 Å apart. There, at one mean-value k-point, away from Γ, VASP relaxed eleven defect structures with PBEsol, and then, with r²SCAN, the best at each charge that the defect held. A relaxation stops, often at its first step in the second functional, once it is predicted to gain under 4 meV more in the first or 8 meV in the second, and that gain is counted. One that runs out of steps may have up to 50 meV left. The size correction (after Kumagai and Oba) uses a static permittivity of 8 to 38 by axis.", "Only its likeliest places were calculated, so a lower one may have been missed. Only the nearest neighbours are listed, so longer bonds may be left out.", "The remaining notes are on the crystal's structure and ground state.", "The gap in r²SCAN is typically 20 to 30% too narrow, by our tests."], "caution": "Some of these results are doubtful; see the notes after them.", "values": {"host_band_gap_eV": 8.09, "stable_charges": null, "transition_levels": null}, "structure": {"cell": {"a": 8.361, "b": 5.353, "c": 6.883}, "sites": [["Sr", "4c", 0.1838, 0.25, 0.1572], ["S", "4c", 0.0629, 0.25, 0.6842], ["O", "4c", 0.1952, 0.25, 0.542], ["O", "4c", 0.4057, 0.25, 0.9095], ["O", "8d", 0.0781, 0.0249, 0.8104]], "relaxed_in": "r²SCAN", "starting_structure": "a measured one from the Crystallography Open Database"}, "ground_state": {"method": "r²SCAN", "program": "our DFT code", "energy_above_hull_meV_per_atom": 0, "magnetic_order": "none"}, "notes_on_the_results": {"notes": ["VASP then ran HSE06 on five of the defect's structures and on the perfect cell, with the atoms held. Those are the states that were stable in r²SCAN or might become so, and the hybrid hasn't tested any other charge. The valence-band top is the perfect cell's highest level, moved by r²SCAN's step from its k-point to the true top, and the gap of 8.1 eV is HSE06's by our DFT code.", "The study in r²SCAN has these doubts. At a charge of 0 the electron is loosely trapped. In our tests such ones came out up to 1.1 eV deeper than in HSE06, so that charge's energy and levels aren't settled. A charge more negative than 0 would be unusual for this defect, and isn't counted. Whether a charge more negative than 0 is stable isn't known, since that turns on an energy that this method can't give. The hybrid ran only on its structures, so a level beside a charge of −3 isn't settled here either.", "As the Fermi level rises through the gap, the defect's charge seems to go from +1 to −3. (+1/−3) isn't settled, and came out 6.09 eV above the valence-band top and 2.01 eV below the conduction-band bottom. It takes more than one electron at once (negative U), and there the charge 0 lies 0.86 eV higher, −1 lies 0.30 eV higher and −2 lies 0.76 eV higher.", "Counting from the valence-band top, the study from r²SCAN's energies, in the same gap, has (+1/0) at 5.51 eV; (0/−3) unsettled at 6.03 eV. That study's energy at a charge of 0 isn't plain r²SCAN's, whose self-interaction tends to spread a carrier. The trapped electron's energy is taken from its orbital, as calculated in the same structure without that carrier. Not all of that study's levels are settled.", "At a charge of +1, it has 5 O at 1.83 to 2.14 Å. At a charge of −3, it has 4 O at 1.87 to 1.98 Å, and 2 O atoms have moved 0.9 to 1.1 Å off their sites.", "At a charge of −1, HSE06 leaves a force of 1.3 eV/Å, net of any in the perfect cell, on an atom of a localised state that misses being stable by 0.30 eV, so that state might gain up to some tenths of an eV by relaxing. With self-interaction taken out, the study in r²SCAN traps an electron 2.58 eV from the conduction-band bottom, at a charge of 0. Methods can differ by half an eV or more on such a carrier, even on one structure.", "At a charge of −3 the defect has more electrons than its kind usually holds. The extra electrons may be trapped on the host's atoms beside it, and no run shows whether they would be lower if trapped far away.", "HSE06 often makes so wide a gap too narrow, by a few tenths of an eV or, in the widest, by over 2 eV, so levels may lie further from one edge or both than is given, and one just inside the true gap may be missed.", "Another form of this crystal is 2 meV per atom lower, so this one may be unstable to a distortion that this supercell can't hold."], "on_the_method": {"known_error": "This sort of defect wasn't checked systematically, but donors' levels deeper than 0.1 eV were 0.3 eV from measured ones on average, and anion vacancies' 0.5 eV."}}, "run_times": {"this_property": ["Our DFT code, r²SCAN single point (24 atoms, 36 k-points): 10 s on 4 vCPUs (AMD EPYC).", "Our DFT code, HSE06 single point with band energies (24 atoms, 24 k-points, bands at 3 k-points): 70 s on 16 vCPUs (AMD EPYC).", "Our DFT code, r²SCAN single point with band energies (24 atoms, 90 k-points, bands at 4 k-points): 19 s on 4 vCPUs (AMD EPYC).", "Our DFT code, r²SCAN DFPT Γ-point phonons, permittivity and Born charges with their ground state (24 atoms, 36 k-points, further k-points of its own for the field's response): 47 s on 16 vCPUs (AMD EPYC).", "pydefect, finite-size charge corrections, 25 runs: 2 to 4 s each on 4 vCPUs (AMD EPYC), summing to 71 s.", "Its runs, timed or not, include those on the perfect crystal, and the semilocal search for the defect's structures."]}}